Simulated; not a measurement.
{"material": "amorphous Hf₉₄La₆ oxide", "family": "amorphous high-κ oxides", "design": {"base": "Hf", "second": "La", "second_percent": 6, "third": null, "third_percent": 0, "fourth": null, "fourth_percent": 0, "nitrogen": 0}, "nominal_atomic_percent": {"Hf": 31.65, "La": 2.02, "O": 66.33}, "method": "One cell of this glass, which learned potentials quenched from the melt and DFT then relaxed. One cell's values scatter about the glass's. Springs kept the hot anions from pairing. So fast a quench leaves more disorder than a real glass has, and the composition may really crystallise or unmix. VASP then calculated the cells in r²SCAN+rVV10 at one k-point, without spin. A cell counts as relaxed if no force is over 0.15 eV/Å. A learned potential proposes how the ions follow a strain or a field, and directions in which it slides are pinned. That can leave one cell's modulus a fifth too high. The moduli are Voigt's averages, an upper bound. Neighbours are counted within 1.32 times the cation's usual distance to its three nearest anions, and their means are over the cations. The mean bond length averages each kind of bond's median. The formation energy is from the elements' crystals and molecules, whose runs had their own cutoff and k-meshes, with no correction. The electrons' responses are plain r²SCAN's. The spectrum is of independent electrons on a finer mesh, with the empty bands raised by HSE06's shift. Tauc's line is fitted where α is 30,000 to 200,000 per cm, and no gap is given where it ends well below the cells' lowest transitions. The index is at 633 nm, from ε∞ in a finite field, with that spectrum's dispersion.", "check_against_measurements": {"summary": "Against measurements on dense films and bulk glasses of oxides and oxynitrides, this method's mean error, and its root-mean-square error in a change, were: density 1% low and 5% (45 cases); Young's modulus 18% low and 21% (29 cases); index 1% high and 3% (34 cases); dielectric constant κ 3% low and 37% (76 cases); Tauc gap 13% low and 23% (31 cases, and 1 with no value). Over amorphous materials of all sorts, they were 1% high and 2% for 50 bond lengths, and 1% high and 13% for 53 coordination numbers. No formation energy or thermal conductivity was compared.", "properties": {"density": {"bar": "met", "least_change_taken_as_resolved": "12%"}, "Young's modulus": {"bar": "missed, with an error in a change of 21% (23% among films), against a bar of 11% and 64% for predicting no change", "least_change_taken_as_resolved": "26%"}, "refractive index": {"bar": "missed, with an error in a change of 4.1% among films, against a bar of 3.5% and 19% for predicting no change", "least_change_taken_as_resolved": "7%"}, "dielectric constant κ": {"bar": "missed, with an error in a change of 37% (45% among films), against a bar of 15% and 90% for predicting no change", "least_change_taken_as_resolved": "57%"}, "Tauc gap": {"bar": "missed, with an error in a change of 23%, against a bar of 9% and 39% for predicting no change", "least_change_taken_as_resolved": "26%"}, "mean bond length": {"bar": "missed, with an error in a change of 2.7% among films, against a bar of 2% and 22% for predicting no change", "least_change_taken_as_resolved": "4%"}, "mean coordination number": {"bar": "missed, with an error in a change of 13% (15% among films), against a bar of 10% and 69% for predicting no change", "least_change_taken_as_resolved": "17%"}}}, "atoms_in_the_cell": {"Hf": 32, "La": 2, "O": 67}, "density_g_per_cm3": 9.46, "youngs_modulus_gpa": 134.83, "mean_coordination": 6.676, "mean_bond_length_angstrom": 2.141, "formation_energy_ev_per_atom": -3.722, "static_dielectric_constant": 18.914, "refractive_index": 2.108, "tauc_gap_ev": 5.222, "bulk_modulus_gpa": 115.267, "shear_modulus_gpa": 51.657, "electronic_dielectric_constant": 4.313, "hse06_gap_between_levels_at_gamma_ev": 5.113, "failures": [], "structure_from_the_learned_potential": {"cubic_cell_side_angstrom": 10.876, "positions_angstrom": {"Hf": [[3.471, 6.487, 10.213], [10.798, 6.762, 2.952], [2.52, 8.673, 2.47], [8.612, 2.349, 4.555], [2.866, 5.717, 4.996], [8.47, 3.209, 8.127], [0.508, 1.312, 5.997], [4.156, 3.53, 1.406], [6.154, 4.62, 10.334], [8.133, 9.328, 10.485], [2.053, 0.966, 0.95], [9.956, 9.131, 6.076], [1.12, 6.421, 7.893], [10.712, 10.604, 3.028], [5.959, 1.3, 5.931], [7.867, 4.374, 2.329], [1.586, 3.241, 3.368], [5.708, 8.165, 8.603], [2.809, 9.905, 9.429], [7.514, 10.101, 3.534], [8.208, 6.502, 7.769], [9.344, 5.871, 0.146], [4.179, 0.169, 3.645], [6.145, 1.085, 9.071], [6.046, 5.003, 5.465], [10.271, 4.974, 5.519], [5.423, 10.621, 0.904], [8.96, 1.651, 0.715], [0.662, 8.046, 10.82], [2.32, 9.098, 6.275], [5.294, 8.316, 5.44], [0.002, 0.639, 8.986]], "La": [[5.856, 7.094, 2.19], [3.036, 3.145, 7.969]], "O": [[4.458, 5.525, 0.89], [6.686, 3.006, 5.156], [6.443, 5.217, 3.521], [0.586, 4.86, 3.749], [0.588, 9.671, 9.577], [2.175, 7.827, 9.203], [4.318, 1.649, 4.819], [9.154, 3.83, 0.749], [2.281, 9.8, 0.564], [8.501, 8.318, 6.997], [0.063, 1.1, 1.361], [5.657, 10.315, 5.075], [4.286, 3.447, 10.267], [1.875, 2.457, 5.136], [9.636, 2.306, 9.472], [9.0, 6.142, 2.294], [9.43, 9.464, 4.156], [7.45, 1.528, 7.495], [2.399, 5.247, 9.0], [0.291, 6.135, 1.05], [9.477, 8.059, 0.307], [2.052, 10.846, 2.887], [10.111, 6.867, 4.894], [10.71, 6.665, 9.512], [6.241, 6.986, 6.761], [3.277, 4.251, 3.341], [6.042, 0.373, 2.743], [2.242, 10.548, 7.588], [6.16, 3.531, 1.309], [7.638, 4.785, 6.78], [8.244, 2.34, 2.579], [10.149, 0.014, 7.17], [4.018, 1.269, 1.695], [9.317, 0.021, 10.246], [2.508, 7.349, 0.936], [7.559, 7.616, 9.374], [0.863, 10.235, 5.165], [8.893, 4.31, 4.17], [4.43, 9.26, 2.175], [8.25, 5.037, 9.308], [2.805, 7.106, 6.487], [1.357, 5.003, 6.299], [9.742, 2.893, 6.271], [5.256, 6.119, 9.223], [0.415, 8.712, 2.193], [4.455, 9.023, 7.233], [6.688, 9.949, 9.01], [4.428, 8.448, 10.091], [4.238, 4.528, 6.108], [4.655, 6.656, 4.505], [4.827, 1.555, 7.601], [0.598, 8.203, 6.936], [4.46, 0.244, 10.035], [2.087, 2.957, 1.43], [1.964, 7.109, 3.678], [3.434, 9.237, 4.551], [6.781, 8.29, 4.014], [6.815, 3.006, 9.344], [10.039, 5.695, 7.368], [8.873, 10.757, 2.088], [10.506, 1.542, 4.07], [7.232, 5.801, 0.713], [7.837, 0.562, 5.011], [1.886, 1.027, 9.866], [6.986, 0.872, 0.152], [0.965, 2.104, 7.748], [6.843, 9.127, 1.129]]}}, "structure_relaxed_by_dft": {"cubic_cell_side_angstrom": 10.742, "positions_angstrom": {"Hf": [[3.499, 6.447, 10.128], [10.384, 6.884, 3.235], [2.458, 8.521, 2.569], [8.361, 2.198, 4.473], [2.757, 5.573, 4.886], [8.596, 3.318, 8.078], [0.568, 1.325, 5.568], [4.093, 3.492, 1.839], [6.155, 4.46, 10.189], [8.116, 9.396, 10.444], [2.06, 1.081, 0.918], [9.716, 9.189, 5.925], [1.138, 6.238, 7.846], [10.628, 10.423, 2.818], [5.754, 1.371, 5.918], [7.739, 4.299, 2.325], [0.373, 3.785, 2.306], [5.805, 8.069, 8.601], [2.901, 9.815, 9.198], [7.515, 9.933, 3.238], [8.295, 6.473, 7.53], [9.21, 5.962, 0.205], [4.059, 0.188, 3.669], [6.035, 1.324, 9.128], [5.939, 5.037, 5.504], [10.414, 4.558, 5.418], [5.256, 10.256, 0.857], [8.756, 1.717, 0.515], [0.75, 8.103, 10.685], [2.128, 8.82, 6.123], [5.227, 8.31, 5.502], [0.164, 0.721, 8.66]], "La": [[5.772, 6.963, 2.276], [3.098, 3.124, 7.877]], "O": [[4.376, 5.15, 0.677], [6.554, 3.027, 4.975], [6.622, 5.286, 3.644], [0.857, 5.164, 3.782], [0.577, 9.63, 9.465], [2.215, 7.764, 9.1], [4.044, 1.75, 4.787], [9.363, 3.816, 0.96], [2.309, 9.743, 0.498], [8.256, 8.373, 6.837], [0.085, 1.418, 1.484], [5.303, 10.304, 5.27], [4.868, 3.016, 9.589], [0.879, 2.756, 4.22], [9.98, 2.478, 9.234], [8.72, 6.266, 2.318], [9.399, 8.944, 3.874], [7.204, 1.884, 7.474], [2.431, 5.155, 9.0], [0.204, 5.725, 1.457], [9.464, 8.025, 0.344], [2.011, 10.678, 2.793], [9.653, 6.409, 5.063], [10.709, 6.506, 9.564], [6.226, 6.907, 6.729], [3.67, 4.496, 3.397], [5.881, 0.227, 2.75], [2.058, 10.301, 7.438], [6.073, 3.462, 1.406], [7.536, 4.727, 6.741], [8.052, 2.164, 2.464], [10.008, 0.175, 6.902], [3.94, 1.31, 1.713], [9.225, 0.227, 9.889], [2.49, 7.179, 1.02], [7.728, 7.571, 9.255], [0.855, 10.036, 4.974], [9.31, 3.947, 3.704], [4.351, 9.025, 2.221], [8.144, 5.052, 9.211], [2.684, 6.923, 6.524], [1.49, 4.756, 6.333], [9.549, 2.781, 6.118], [5.297, 6.065, 9.165], [0.455, 8.563, 2.061], [4.35, 8.836, 7.377], [6.625, 9.887, 9.018], [4.546, 8.382, 10.175], [4.18, 4.457, 6.146], [4.576, 6.646, 4.559], [4.673, 1.332, 7.556], [0.336, 8.014, 6.827], [4.392, 0.272, 9.952], [2.082, 3.176, 1.334], [1.713, 7.362, 4.05], [3.394, 9.117, 4.541], [6.634, 8.329, 4.018], [7.458, 2.769, 9.849], [10.001, 5.233, 7.396], [8.887, 10.449, 1.707], [9.844, 0.865, 4.162], [7.156, 5.636, 0.756], [7.536, 0.414, 4.911], [1.949, 1.132, 9.676], [6.89, 0.631, 0.265], [1.157, 2.047, 7.285], [6.822, 8.908, 1.252]]}}, "run_times": ["melt and quench on the learned potential PET-MAD-S 1.6 (with VASP's single points, to correct its pressure), 6 runs (101 atoms): 5,408 to 8,003 s each on 4 vCPUs (AMD EPYC, Intel Xeon).", "r²SCAN+rVV10 relaxation in VASP, 6 runs (101 atoms): 375 to 3,070 s each on 16 vCPUs (AMD EPYC, Intel Xeon).", "r²SCAN response to a field in VASP, 4 runs (101 atoms): 1,286 to 3,532 s each on 16 vCPUs (AMD EPYC, Intel Xeon).", "r²SCAN+rVV10 force constants in VASP, 4 runs (101 atoms): 771 to 1,307 s each on 16 vCPUs (AMD EPYC, Intel Xeon).", "r²SCAN+rVV10 elastic constants in VASP, with no result: 1,615 s on 16 vCPUs (AMD EPYC).", "HSE06 levels in VASP, 4 runs (101 atoms): 266 to 381 s each on 16 vCPUs (AMD EPYC, Intel Xeon).", "r²SCAN optical spectrum in VASP, 4 runs (101 atoms): 659 to 1,231 s each on 16 vCPUs (AMD EPYC, Intel Xeon).", "r²SCAN+rVV10 elastic constants in VASP, 5 runs (101 atoms): 1,095 to 2,340 s each on 16 vCPUs (AMD EPYC, Intel Xeon)."]}